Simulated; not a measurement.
{"formula": "LaAuAs", "space_group": "P3m1", "property": "electric field gradients and quadrupole couplings", "method": {"name": "r²SCAN", "program": "dft", "known_error": "These runs use's own PAW data, which differ from the ground state's."}, "notes": ["The gradients are for atoms at rest. Vzz is the tensor's principal value of largest size. A coupling is the size of eQVzz/h, for the isotope's tabulated quadrupole moment Q (Stone, IAEA, INDC(NDS)-0833, 2021).", "Spin–orbit coupling is left out, which can move the gradients at and beside Au. In our tests it moved some heavy elements' by next to nothing, and Bi's in Bi₂Se₃ by over half."], "caution": "Some of these results are doubtful; see the notes after them.", "values": {"sites": {"La": {"Vzz_1e21_V_per_m2": 5.83, "asymmetry": 0.0, "isotope": "139La", "quadrupole_coupling_size_MHz": 29.1, "highest_NQR_line_MHz": 6.23}, "Au": {"Vzz_1e21_V_per_m2": 5.36, "asymmetry": 0.0, "Vzz_axis": "along c", "isotope": "197Au", "quadrupole_coupling_size_MHz": 70.9, "highest_NQR_line_MHz": 35.4}, "As": {"Vzz_1e21_V_per_m2": -10.7, "asymmetry": 0.0, "isotope": "75As", "quadrupole_coupling_size_MHz": 80.4, "highest_NQR_line_MHz": 40.2}}}, "structure": {"cell": {"a": 4.401, "c": 4.301}, "sites": [["La", "1a", 0, 0, 0], ["Au", "1b", "1/3", "2/3", 0.4405], ["As", "1c", "2/3", "1/3", 0.5508]], "relaxed_in": "r²SCAN", "starting_structure": "a calculated one from the Alexandria database"}, "ground_state": {"method": "r²SCAN", "program": "dft", "energy_above_hull_meV_per_atom": 108, "magnetic_order": "none"}, "notes_on_the_results": {"notes": ["By Löwdin's projections in the DFT code, Au's d orbitals hold 9.55 electrons, and dxy + dx²−y² − (dxz + dyz)/2 − dz² is −0.04, with z along the axis of Vzz. These counts move charge from anions to cations, so they compare only between sites with like neighbours, and to about 0.03 electron. A positive imbalance makes Vzz more positive, but uneven p orbitals, which aren't counted, often outweigh it.", "The gradient at Au is less sure than the known error says. Those of linear gold(I) were 11 to 38% too small, and those of square-planar gold(III) up to 1.9 mm/s off, most of all where the measured one is near zero.", "At La and As, a coarser mesh of k-points may change the gradient by up to a quarter, or by 0.04 × 10²¹ V/m² where it is small.", "The remaining notes are on the crystal's structure and ground state.", "Another structure of this formula, one built by analogy with a form of LaAuSb, in space group P6_3/mmc, lies 33 meV per atom below the crystal."]}, "run_times": {"this_property": ["r²SCAN single point with electric field gradients (3 atoms, 16,250 k-points): 2.7 min on 4 vCPUs (Intel Xeon).", "r²SCAN single point with electric field gradients on a coarser k-mesh as a check (3 atoms, 6,174 k-points): 61 s on 4 vCPUs (Intel Xeon).", "r²SCAN single point (3 atoms, 3,600 k-points): 51 s on 4 vCPUs (Intel Xeon).", "Together these used 18 vCPU-minutes."]}}